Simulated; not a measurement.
{"fragment": "Ta((CH3)3CN)(HN(CH3)2)(N(CH3)2)2N", "formula": "TaC10H28N5", "face": "ε-TaN(10-11)", "about": "Part of a network of reactions for the thermal atomic layer deposition of TaN on itself. The slab was cut from the crystal at rev-vdW-DF2's lattice (a = 5.210, c = 2.913 Å), and is 9.2 Å thick, with its lowest 58% of atoms held and N outermost. In rev-vdW-DF2 it had the lowest surface energy of 12 endings with the film's own formula, of 4 low-index faces that aren't polar, each in its smallest cell. In rev-vdW-DF2's tests of this slab with Cl, CO and an adatom, a finer k-mesh than the energies' moved an energy of adsorption by up to 0.02 eV (0.7%), a wider cell (where the site was the same) by 0.006 eV (0.3%), and more held layers by 0.03 eV (1.1%), where the percentages are of those energies' mean size. Vibrations are taken on a rigid slab, so by the reduced mass the stretch of a bond to one of its N, other than H's, can be a quarter or more too low. The film is taken to be this form of the crystal, though it may grow in another, or be amorphous.", "method": "Plane-wave PAW DFT. rev-vdW-DF2 made the structures and vibrations, from starts that learned potentials proposed, and r²SCAN+rVV10, optB88-vdW and RPBE are single points on those structures. optB88-vdW is close kin to rev-vdW-DF2, so their agreement shows little, and RPBE has no dispersion, so it binds large fragments too weakly. A star marks what is adsorbed. Each fragment is alone in its cell on a clean face, where a film that grows is crowded and rough. Energies are electronic, with no zero-point energy unless they say so. The slab is Ta84N84, with its lowest 98 atoms held, in a cell of 1.96 nm² by 27.5 Å, with a dipole correction. Its k-mesh is 2×2 shifted for structures and 2×2 shifted for energies, which are extrapolated from a Gaussian smearing of 0.2 eV. Each energy had a search for lower electronic states. rev-vdW-DF2's also tested for a magnet, and the other methods have spin only where it found one. Free molecules and solids were relaxed in rev-vdW-DF2 too, in cells and meshes of their own, and each method has one cutoff for them and the slab. Atoms count as bonded within 1.22 times the sum of their covalent radii plus 0.1 Å, and hollows of different stacking aren't told apart. Wavenumbers are with the slab held still, so by the reduced mass the stretch of a bond to one of its atoms is too low, by up to about half where that atom is much the lighter.", "search": "The learned potential PET-MAD relaxed 112 starts, which were made by docking it at random sites. It then tried 96 changes to the lowest. Another learned potential relaxed 144 more starts. DFT relaxed 4 of the proposed structures.", "known_errors": ["Against 9 binding energies of H, O and small molecules on Ru, Rh and Ir, derived from measurements, the mean absolute error was 0.33 eV (29% of the mean size) in rev-vdW-DF2, 0.49 (43%) in r²SCAN+rVV10, 0.33 (29%) in optB88-vdW and 0.29 (25%) in RPBE. In rev-vdW-DF2, all of them were too strong. RPBE's error is mostly that of NH₃ and two alkanes, which it binds too weakly or not at all. In rev-vdW-DF2, 7 differences between them of over 0.2 eV (0.61 on average) were 25% off, and 100% had the right sign. So rev-vdW-DF2 missed our pass mark (0.2 eV and 25%, with differences under 50% off and 85% right in sign). Trends between faces are barely tested. No measured case had a halogen, a precursor or a large ligand, or was on Mo or a compound.", "In all 26 whole reactions that were checked against tabulated enthalpies (of metal halides, carbonyls and RuO₄), all four methods put the way from the gaseous precursor to the film too far uphill, by a mean 1.6 to 1.9 eV a molecule (47% to 57% of the mean size). Their spread doesn't show this error, and how it's shared among the steps is unknown.", "A random 75 early fragments were searched again, about three times as hard and from another seed. In rev-vdW-DF2 that found a state over 0.1 eV lower (3% of a mean formation energy) in 6 of them, by at most 0.8 eV. The larger ones among them had had about 50 to 65 starts on PET-MAD, where later ones have 112."], "first_starts_that_became_something_else_on_PET-MAD": {"Ta((CH3)3CN)(N(CH3)2)2N* + HN(CH3)2*": 17, "Ta((CH3)3CN)(HN(CH3)2)(N(CH3)2)N* + N(CH3)2*": 15, "Ta((CH3)3CN)(N(CH3)2)N* + HN(CH3)2* + N(CH3)2*": 7, "Ta(CH3C(CH3)2NN)(HN(CH3)2)(N(CH3)2)2*": 5, "others": 18}, "formation_energy_eV": {"reaction": "Ta(solid) + 10 CH4(g) + 5 NH3(g) → Ta((CH3)3CN)(HN(CH3)2)(N(CH3)2)2N* + 13.5 H2(g)", "rev-vdW-DF2": 2.8, "r²SCAN+rVV10": 3.35, "optB88-vdW": 2.05, "RPBE": 8.29, "range": "6.24 eV, 151% of their mean size (1.30 eV without RPBE)", "signs": "agree"}, "in_rev-vdW-DF2": {"bonded": "Ta to 1 N and 2 Ta; N to 1 Ta; N to 2 Ta", "bonds_to_the_slab_Å": {"Ta1–N(s)": [2.36], "Ta1–Ta(s)": [3.31, 3.35], "N30–Ta(s)": [2.18], "N44–Ta(s)": [1.99, 2.1]}, "own_bonds_Å": {"C2–C6": 1.54, "C6–C7": 1.54, "C6–C11": 1.54, "Ta1–N15": 1.8, "C6–N15": 1.45, "Ta1–N20": 2.37, "C16–N20": 1.48, "N20–C22": 1.47, "Ta1–N30": 2.29, "C26–N30": 1.48, "N30–C31": 1.49, "Ta1–N39": 2.05, "C35–N39": 1.46, "N39–C40": 1.45, "Ta1–N44": 2.15}, "bader_charge_e": -0.91, "bader_charges_e": {"Ta1": 2.43, "C2": 0.03, "C6": 0.41, "C7": 0.01, "C11": 0.03, "N15": -1.15, "C16": 0.31, "N20": -1.01, "C22": 0.26, "C26": 0.31, "N30": -1.19, "C31": 0.28, "C35": 0.33, "N39": -1.11, "C40": 0.33, "N44": -1.5}, "work_function_eV": {"clean": 4.27, "with_it": 3.68}, "d_band_centre_of_the_bonded_atoms_when_clean_eV": 0.88, "largest_move_of_a_slab_atom_Å": 0.15, "wavenumbers_cm-1": "34 41 49 61 64 78 79 86 103 114 122 129 174 177 190 200 207 210 223 227 237 248 251 257 270 277 281 285 294 311 315 324 333 357 362 368 375 416 434 444 453 495 511 519 540 573 695 785 883 886 887 892 927 951 952 983 1002 1011 1012 1024 1032 1063 1070 1090 1104 1112 1119 1122 1128 1184 1188 1191 1197 1211 1213 1227 1330 1334 1336 1351 1365 1374 1383 1396 1404 1405 1406 1416 1418 1421 1424 1425 1430 1431 1434 1436 1439 1442 1443 1447 1452 1458 1466 1476 2766 2839 2848 2864 2869 2879 2887 2907 2914 2917 2940 2944 2945 2952 2981 2981 2989 2993 3003 3010 3010 3013 3025 3029 3033 3052 3070 3266", "poses_and_their_eV_above_it_on_the_structures_mesh": [["Ta to 1 N and 2 Ta; N to 1 Ta; N to 2 Ta", 0.0], ["Ta to 1 N and 2 Ta; N to 1 Ta (×2); H to 1 Ta; N to 2 Ta", 0.19], ["Ta to 1 N and 2 Ta; N to 1 Ta; C to 1 Ta; H to 1 Ta (×2); N to 2 Ta", 0.46]], "structure_Å": "Ta1 0.00 0.00 2.04; C2 -2.44 0.92 5.22; H3 -1.67 0.51 5.90; H4 -3.40 0.96 5.76; H5 -2.16 1.94 4.95; C6 -2.58 0.03 3.97; C7 -3.65 0.62 3.03; H8 -3.36 1.63 2.68; H9 -4.62 0.71 3.54; H10 -3.80 -0.03 2.15; C11 -3.04 -1.37 4.42; H12 -2.27 -1.85 5.04; H13 -3.26 -2.01 3.56; H14 -3.96 -1.29 5.02; N15 -1.31 -0.04 3.28; C16 -0.39 3.09 3.07; H17 -1.45 2.88 2.88; H18 -0.22 4.18 2.96; H19 -0.13 2.78 4.09; N20 0.43 2.33 2.11; H21 0.08 2.55 1.16; C22 1.83 2.79 2.16; H23 1.90 3.88 1.94; H24 2.25 2.63 3.16; H25 2.46 2.18 1.47; C26 -1.06 -2.97 2.08; H27 -1.96 -2.48 1.69; H28 -1.06 -4.02 1.72; H29 -1.13 -2.96 3.18; N30 0.16 -2.26 1.66; C31 1.30 -2.88 2.39; H32 1.30 -3.97 2.20; H33 2.26 -2.48 2.05; H34 1.20 -2.70 3.47; C35 1.51 -0.12 4.75; H36 1.99 0.77 5.22; H37 2.04 -1.01 5.16; H38 0.46 -0.16 5.06; N39 1.62 -0.08 3.30; C40 3.03 -0.08 2.95; H41 3.53 -1.00 3.30; H42 3.19 -0.02 1.86; H43 3.59 0.77 3.41; N44 -1.35 0.71 0.52; Ta(s) -0.17 0.62 -1.21; Ta(s) 0.74 -2.11 -0.44; N(s) 1.31 -0.21 0.09; Ta(s) -2.83 1.59 -0.46"}, "run_times": ["a search for a fragment's poses with the learned potential PET-MAD (212 atoms): 3,743 s on 16 vCPUs (Intel Xeon).", "relaxations with a learned potential, and not DFT (212 atoms): 62 s on one shared H100.", "rev-vdW-DF2 relaxation of a slab, 5 runs (168 to 212 atoms): 202 to 2,782 s each on 16 vCPUs (AMD EPYC, Intel Xeon).", "a run of the DFT code that needed more memory, 2 runs (168 to 212 atoms): 312 to 733 s each on 16 vCPUs (AMD EPYC, Intel Xeon).", "rev-vdW-DF2 single point on a slab, with a search for lower electronic states, 2 runs (168 to 212 atoms): 890 to 2,572 s each on 32 vCPUs (AMD EPYC, Intel Xeon).", "r²SCAN+rVV10 single point on a slab, with a search for lower electronic states, 2 runs (168 to 212 atoms): 656 to 1,000 s each on 16 vCPUs (AMD EPYC, Intel Xeon).", "optB88-vdW single point on a slab, with a search for lower electronic states, 2 runs (168 to 212 atoms): 227 to 496 s each on 16 vCPUs (AMD EPYC, Intel Xeon).", "RPBE single point on a slab, with a search for lower electronic states, 2 runs (168 to 212 atoms): 158 to 431 s each on 16 vCPUs (AMD EPYC, Intel Xeon).", "rev-vdW-DF2 single point on a slab, with a search for lower electronic states (168 atoms): 192 s on 16 vCPUs (AMD EPYC).", "rev-vdW-DF2 force constants of an adsorbate by finite differences in the DFT code, 8 runs (212 atoms): 3,337 to 14,763 s each on 16 vCPUs (AMD EPYC, Intel Xeon)."]}